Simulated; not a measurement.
{"formula": "HgSnS", "space_group": "Cmcm", "property": "phonon spectrum", "method": {"name": "harmonic phonons by finite displacements in r²SCAN+rVV10", "program": "Our DFT code for the forces and phonopy 4.13 for the interpolation, with our own scripts for the force constants and sums", "known_error": "In our tests of r²SCAN, 11 of 136 crystals with a measured structure had an imaginary mode, and in 7 crystals whose lowest mode was at 20i to 73i cm⁻¹, VASP's lay within 9 cm⁻¹ of it."}, "notes": ["The force constants are from frozen waves at 6 distinct wavevectors, on a superlattice that is at least 7 Å across.", "The electrons are smeared by 0.15 eV, which weakens any anomaly that comes from the Fermi surface.", "The zone's boundary is listed only where a wave doubles the cell.", "In a metal an imaginary mode can depend on the functional: in our test on a compound without moments, one of about 70i cm⁻¹ in r²SCAN was a real 75 in PBEsol.", "The k-points can move a metal's low modes far: in our tests a denser mesh raised one by half in one metal, and made a large imaginary one real in another.", "The dispersion's lines are in the reciprocal axes of the conventional cell, and run from Γ up to the wave that doubles the primitive cell. A point with * is interpolated, which is least sure for the lowest branches, and can make a real mode imaginary. On a superlattice under 10 Å across, a low mode with * can be off by half or more, as one was in our test of HfVGe.", "A negative frequency is an imaginary one.", "Wavevectors q are in the reciprocal axes of the conventional cell. After ≡ comes the shortest equivalent one.", "The values leave out spin–orbit coupling."], "caution": "Some of these results are doubtful; see the notes after them.", "structure": {"cell": {"a": 3.771, "b": 14.245, "c": 5.855}, "sites": [["Hg", "4a", 0, 0, 0], ["Sn", "4c", 0, 0.3249, 0.25], ["S", "4c", 0, 0.7001, 0.25]], "relaxed_in": "r²SCAN+rVV10", "starting_structure": "a calculated one from the Alexandria database"}, "values": {"has_imaginary_modes": true, "most_imaginary_frequency_cm-1": -98, "most_imaginary_at": "Γ", "highest_frequency_cm-1": 291, "optical_frequencies_at_gamma_cm-1": [-98, -21, -10, 16, 22, 47, 57, 62, 74, 112, 192, 196, 207, 261, 265], "frequencies_at_zone_boundary_cm-1": {"q = (1, 0, 0) ≡ (0, 1, 0)": [-85, -25, -10, -9, 10, 21, 28, 37, 37, 42, 65, 76, 111, 183, 197, 211, 265, 291], "q = (1/2, 1/2, 0)": [-45, -44, -9, 7, 14, 21, 32, 74, 75, 85, 92, 109, 136, 137, 228, 232, 244, 254], "q = (1/2, 1/2, 1/2)": [8, 8, 21, 21, 59, 59, 76, 76, 82, 82, 98, 98, 169, 169, 225, 225, 253, 253], "q = (0, 0, 1/2)": [15, 15, 22, 22, 42, 42, 58, 58, 78, 78, 83, 83, 187, 187, 208, 208, 260, 260], "q = (1, 0, 1/2) ≡ (0, 1, 1/2)": [22, 22, 27, 27, 41, 41, 57, 57, 78, 78, 85, 85, 194, 194, 209, 209, 264, 264]}, "dispersion_cm-1": {"(ζ, 0, 0)": {"ζ = 0": [-98, -21, -11, 0, 0, 0, 16, 22, 47, 57, 62, 74, 112, 192, 196, 207, 261, 265], "ζ = 1/4*": [-68, -24, -10, 9, 12, 17, 28, 37, 47, 62, 84, 94, 112, 178, 224, 226, 243, 251], "ζ = 1/2*": [-45, -44, -9, 6, 21, 21, 28, 73, 75, 87, 91, 109, 136, 137, 230, 231, 248, 249], "ζ = 3/4*": [-64, -29, -21, -13, -3, 14, 33, 42, 61, 66, 82, 100, 111, 174, 223, 229, 248, 266], "ζ = 1": [-85, -25, -10, -9, 10, 21, 28, 37, 37, 42, 65, 76, 111, 183, 197, 211, 265, 291]}, "(0, ζ, 0)": {"ζ = 0": [-98, -21, -11, 0, 0, 0, 16, 22, 47, 57, 62, 74, 112, 192, 196, 207, 261, 265], "ζ = 1/4*": [-97, -21, -10, 5, 9, 9, 16, 20, 46, 55, 62, 75, 112, 191, 196, 207, 261, 269], "ζ = 1/2*": [-92, -20, -10, 8, 11, 17, 18, 20, 43, 50, 64, 76, 111, 188, 196, 209, 263, 278], "ζ = 3/4*": [-87, -22, -10, -8, 10, 20, 24, 31, 40, 46, 65, 76, 111, 185, 197, 210, 264, 287], "ζ = 1": [-85, -25, -10, -9, 10, 21, 28, 37, 37, 42, 65, 76, 111, 183, 197, 211, 265, 291]}, "(0, 0, ζ)": {"ζ = 0": [-98, -21, -11, 0, 0, 0, 16, 22, 47, 57, 62, 74, 112, 192, 196, 207, 261, 265], "ζ = 1/8*": [-73, -18, -9, -9, 8, 23, 31, 32, 48, 61, 62, 76, 109, 195, 198, 207, 261, 264], "ζ = 1/4*": [-10, 2, 11, 14, 26, 38, 44, 50, 61, 69, 71, 99, 103, 201, 201, 208, 260, 263], "ζ = 3/8*": [11, 16, 17, 20, 40, 41, 54, 60, 62, 78, 80, 92, 153, 201, 205, 209, 259, 261], "ζ = 1/2": [15, 15, 22, 22, 42, 42, 58, 58, 78, 78, 83, 83, 187, 187, 208, 208, 260, 260]}}, "density_of_states": {"bin_width_cm-1": 20, "percent_of_modes": [11, 15, 7, 11, 10, 6, 1, 2, 3, 3, 4, 8, 8, 2, 0], "percent_imaginary": 9.7}, "mean_frequency_cm-1": null, "zero_point_energy_meV_per_atom": null, "vibrational_entropy_J_per_K_mol_atoms": null, "isochoric_heat_capacity_J_per_K_mol_atoms": null}, "ground_state": {"method": "r²SCAN+rVV10", "program": "our DFT code", "energy_above_hull_meV_per_atom": 83, "magnetic_order": "none"}, "notes_on_the_results": {"notes": ["The imaginary modes weren't calculated again with more k-points, although too few can make one where the bands are steep.", "There are imaginary modes at 3 of the 6 wavevectors that were calculated. The lowest calculated mode is 98i cm⁻¹ at Γ. It has 77% of its kinetic energy on S and 22% on Sn, and moves the atoms mostly along c. S moves furthest. So the crystal, as calculated, would distort at 0 K, unless zero-point motion prevents it. Heat can make such a structure stable, which harmonic phonons can't show.", "The sums over the modes don't count as values, since they need every mode to be real. With every imaginary mode, which is 9.7% of all, taken as a real one of the same size, the sums over the zone give a mean frequency of 102 cm⁻¹, a zero-point energy of 19.0 meV per atom, and at 298 K an entropy of 54.6 and a heat capacity of 24.1 J/(K·mol of atoms)."]}, "run_times": {"this_property": ["Our DFT code, r²SCAN+rVV10 single point, 31 runs: from 12 s (6 atoms, 768 k-points) to 85 s (12 atoms, 384 k-points) on 16 vCPUs, summing to 21 min.", "phonopy, phonon spectrum and thermal properties from given force constants (6 atoms): 1 s on 4 vCPUs (Intel Xeon).", "phonopy, phonon density of states from given force constants (6 atoms): 2 s on 4 vCPUs (Intel Xeon).", "phonopy, phonon dispersion from given force constants (6 atoms): 1 s on 4 vCPUs (Intel Xeon).", "Together these used 5.6 vCPU-hours."]}}